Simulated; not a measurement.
{"formula": "YNi3As2", "space_group": "P-3m1", "property": "plasma frequency and Fermi velocity", "method": {"name": "r²SCAN", "program": "The DFT code and BoltzTraP2 26.3.1", "known_error": "In our tests on 28 metals, its plasma frequencies missed the measured ones by 13% in the median and were mostly too high, most of all in the magnets Fe and FeSn, at 1.7 and 2.6 times the measured."}, "notes": ["BoltzTraP2 interpolated the bands from 294 irreducible k-points. The sums over the Fermi surface are at 300 K, without spin–orbit coupling. The plasma frequency is Drude's, unscreened. All electrons are taken to have one mean free path λ, which isn't calculated. Correlations that make electrons heavier are left out."], "structure": {"cell": {"a": 3.979, "c": 6.49}, "sites": [["Y", "1a", 0, 0, 0], ["Ni", "1b", 0, 0, 0.5], ["Ni", "2d", "1/3", "2/3", 0.3398], ["As", "2d", "1/3", "2/3", 0.718]], "relaxed_in": "r²SCAN", "starting_structure": "a calculated one from the Open Quantum Materials Database"}, "values": {"plasma_frequency_eV": 4.82, "rms_fermi_velocity_1e5_m_per_s": 4.95, "resistivity_times_mean_free_path_1e-16_ohm_m2": 10.8, "lowest_plasma_frequency_eV": 4.25, "highest_plasma_frequency_eV": 5.08, "resistivity_times_mean_free_path_along_best_axis_1e-16_ohm_m2": 9.45, "resistivity_times_mean_free_path_along_worst_axis_1e-16_ohm_m2": 15.0}, "ground_state": {"method": "r²SCAN", "program": "dft", "energy_above_hull_meV_per_atom": 60, "magnetic_order": "none"}, "notes_on_the_results": {"notes": ["The plasma frequency is 5.08 eV in the ab plane and 4.25 along c, with a root mean square of 4.82. On their own k-mesh, these sums have 0.54 states per eV and atom at the Fermi level.", "The resistivity times λ is 9.45 × 10⁻¹⁶ Ω m² in the ab plane and 15.0 along c, with a harmonic mean of 10.8.", "The remaining notes are on the crystal's structure and ground state.", "Another structure of this formula, one from Alexandria in space group C2/m, lies 54 meV per atom below the crystal."]}, "run_times": {"this_property": ["r²SCAN single point with band energies, 3 runs (6 atoms, 600 k-points): from 9 s (bands at 101 k-points) to 19 s (bands at 320 k-points) on 4 vCPUs (AMD EPYC), summing to 38 s.", "BoltzTraP2, band interpolation and Boltzmann transport, 2 runs (6 atoms, 5 bands): 4 s (101 irreducible k-points) and 6 s (294 irreducible k-points) on 4 vCPUs (AMD EPYC).", "Together these used 3.2 vCPU-minutes."]}}